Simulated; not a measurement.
{"formula": "AgCoF3", "space_group": "R-3c", "property": "Bader charges", "method": {"name": "r²SCAN+U (U = 2.3 eV on Co), with Bader's analysis of the density", "program": "our DFT code", "known_error": "In our tests on over 100 crystals, our DFT code's and VASP's mean charges of an element differed by 0.01 e in the median, and by about 0.3 e at most, in perchlorates, where our DFT code's match a calculation with all the electrons."}, "notes": ["A Bader charge is not an oxidation state: in a salt it's usually smaller, and in an alloy it also counts how the atoms share the space.", "Our own script averages the atoms' charges, and gives any maximum of the density on a bond between two like atoms of a non-metal or metalloid to those atoms.", "The remaining notes are on the crystal's structure and ground state.", "In our tests on five chlorides and bromides, the gap in r²SCAN with a U was up to 1.5 eV too narrow. We have tested no fluoride, whose gap may be several eV too narrow.", "r²SCAN+U can choose the wrong magnetic order, or give one to a crystal that really has none."], "values": {"mean_charges_e": {"Ag": 0.8, "Co": 1.55, "F": -0.78}, "mean_basin_volumes_Å3": {"Ag": 18.1, "Co": 8.9, "F": 12.0}}, "structure": {"cell": {"a": 5.689, "c": 13.441}, "sites": [["Ag", "6a", 0, 0, 0.25], ["Co", "6b", 0, 0, 0], ["F", "18e", 0.4185, 0, 0.25]], "relaxed_in": "r²SCAN+U (U = 2.3 eV on Co)", "starting_structure": "a calculated one from the Alexandria database"}, "ground_state": {"method": "r²SCAN+U", "program": "our DFT code", "energy_above_hull_meV_per_atom": 0, "magnetic_order": "antiferromagnetic"}, "run_times": {"this_property": ["Our DFT code, r²SCAN+U single point with Bader charges (10 atoms, 7×7×7 k-mesh, spin-polarised): 16 s on 16 vCPUs (AMD EPYC)."]}}